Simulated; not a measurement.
{"formula": "TlNbH2Cl8", "space_group": "P-1", "property": "electric field gradients and quadrupole couplings", "method": {"name": "r²SCAN+rVV10", "program": "dft", "known_error": "In our tests on 74 crystals, 83 quadrupole couplings of various elements lay typically 10% from the measured ones, and within 25% four times in five, though small ones can be far off."}, "notes": ["The gradients are for atoms at rest. Vzz is the tensor's principal value of largest size. A coupling is the size of eQVzz/h, for the isotope's tabulated quadrupole moment Q (Stone, IAEA, INDC(NDS)-0833, 2021). A site's number counts its element's sites in the structure's order.", "Spin–orbit coupling is left out, which can move the gradients at and beside Tl. In our tests it moved some heavy elements' by next to nothing, and Bi's in Bi₂Se₃ by over half.", "We haven't compared a gradient at Tl with measurement, so the known error doesn't cover it.", "Our tests had no ²H.", "The remaining notes are on the crystal's structure and ground state.", "The gap of a halide in r²SCAN+rVV10 is typically 25 to 35% too narrow, by our tests."], "caution": "The crystal's structure or ground state is in some doubt; see the notes after the results.", "values": {"sites": {"Tl": {"Vzz_1e21_V_per_m2": -2.46, "asymmetry": 0.74}, "Nb": {"Vzz_1e21_V_per_m2": 3.05, "asymmetry": 0.73, "isotope": "93Nb", "quadrupole_coupling_size_MHz": 23.6, "highest_NQR_line_MHz": 3.76}, "H": {"Vzz_1e21_V_per_m2": 2.2, "asymmetry": 0.02, "isotope": "2H", "quadrupole_coupling_size_MHz": 0.152, "highest_NQR_line_MHz": 0.114}, "Cl1": {"Vzz_1e21_V_per_m2": 28.9, "asymmetry": 0.13, "Vzz_axis": "towards a neighbouring H", "isotope": "35Cl", "quadrupole_coupling_size_MHz": 57.1, "highest_NQR_line_MHz": 28.6}, "Cl2": {"Vzz_1e21_V_per_m2": 6.06, "asymmetry": 0.53, "Vzz_axis": "towards a neighbouring Nb", "isotope": "35Cl", "quadrupole_coupling_size_MHz": 12.0, "highest_NQR_line_MHz": 6.26}, "Cl3": {"Vzz_1e21_V_per_m2": 7.54, "asymmetry": 0.09, "Vzz_axis": "towards a neighbouring Nb", "isotope": "35Cl", "quadrupole_coupling_size_MHz": 14.9, "highest_NQR_line_MHz": 7.46}, "Cl4": {"Vzz_1e21_V_per_m2": 7.06, "asymmetry": 0.23, "Vzz_axis": "towards a neighbouring Nb", "isotope": "35Cl", "quadrupole_coupling_size_MHz": 13.9, "highest_NQR_line_MHz": 7.03}}}, "structure": {"cell": {"a": 6.306, "b": 7.154, "c": 6.487, "alpha": 89.26, "beta": 96.27, "gamma": 100.62}, "sites": [["Tl", "1a", 0, 0, 0], ["Nb", "1e", 0.5, 0.5, 0], ["H", "2i", 0.3684, 0.8153, 0.6141], ["Cl", "2i", 0.1969, 0.8917, 0.5684], ["Cl", "2i", 0.1591, 0.4235, 0.8039], ["Cl", "2i", 0.4087, 0.7812, 0.1195], ["Cl", "2i", 0.3539, 0.3293, 0.2875]], "relaxed_in": "r²SCAN+rVV10", "starting_structure": "a calculated one from the Alexandria database"}, "ground_state": {"method": "r²SCAN+rVV10", "program": "dft", "energy_above_hull_meV_per_atom": 14, "magnetic_order": "none"}, "notes_on_the_results": {"notes": ["By Löwdin's projections, Cl1's p orbital along the axis of Vzz holds 1.40 electrons, and the two across it 1.96 each on average; Cl3's p orbital along the axis of Vzz holds 1.69 electrons, and the two across it 1.82 each on average; Cl4's p orbital along the axis of Vzz holds 1.71 electrons, and the two across it 1.82 each on average. These counts move charge from anions to cations, so they compare only between sites with like neighbours, and to about 0.03 electron. In our tests such counts followed large changes of a gradient, but not always those of about 10%.", "The remaining notes are on the crystal's structure and ground state.", "The crystal's relaxation moved far from the starting structure."]}, "run_times": {"this_property": ["r²SCAN+rVV10 single point with electric field gradients (12 atoms, 144 k-points): 12 s on 16 vCPUs (Intel Xeon).", "r²SCAN+rVV10 single point (12 atoms, 144 k-points): 21 s on 16 vCPUs (Intel Xeon).", "Together these used 8.8 vCPU-minutes."]}}